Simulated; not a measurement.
{"formula": "ZrBrCl2", "space_group": "Amm2", "property": "orbital make-up of the electronic states", "method": {"name": "r²SCAN+rVV10, with Löwdin's projections of the states", "program": "our DFT code", "known_error": "In our tests on 61 crystals, our DFT code and VASP agreed within 0.05 eV on a centre and 1 point on a share nine times in ten, but another choice of orbitals often changes a share by 10 to 60% of itself, and typically moves a centre by 0.1 eV, or by 0.3 for an early metal's d and 0.7 for a metal's p."}, "notes": ["Our DFT code projects the states on free atoms' orbitals, made orthogonal by Löwdin's method, and our own script averages over energy, so counts and shares are approximate.", "A shell's centre is the mean energy of the middle 80% of its filled states, over all its element's atoms, and its marks are the means around their 10% and 90% points. Its count includes its share of the bonds, so a formally empty shell has one too.", "Energies are from the valence-band top, and states are counted down to −17 eV. A shell may have gaps between its marks, so its centre is a mean and needn't be a level. Weight in a distant band can pull a mark far out, and the centre too.", "The shares of the highest filled and the lowest empty state are means over any states that are degenerate with them. Those within 0.3 eV can differ, since a flatter band nearby can outweigh that state.", "The rest of the states lies in shells that aren't named, such as most elements' outer s, or in no orbital, as between the atoms. Most metals' empty p shells aren't projected on, so their neighbours' counts and shares take in part of that weight.", "These states are calculated without spin–orbit coupling, which would split Br 4p."], "caution": "The crystal's structure or ground state is in some doubt; see the notes after the results.", "values": {"filled_shells": {"Zr 4d": {"electrons_per_atom": 2.5, "centre_eV": -4.33, "lower_mark_eV": -6.5, "upper_mark_eV": -0.6}, "Br 4p": {"electrons_per_atom": 5.3, "centre_eV": -4.81, "lower_mark_eV": -6.2, "upper_mark_eV": -3.8}, "Cl 3p": {"electrons_per_atom": 5.4, "centre_eV": -5.36, "lower_mark_eV": -6.5, "upper_mark_eV": -4.1}}, "shares_within_0.3_eV_of_the_valence_band_top_percent": {"Zr 4d": 83, "Cl 3p": 9, "Br 4p": 6, "the rest": 3}, "shares_within_0.3_eV_of_the_conduction_band_bottom_percent": {"Zr 4d": 78, "Cl 3p": 9, "Br 4p": 8, "the rest": 4}, "shares_of_the_highest_filled_state_percent": {"Zr 4d": 84, "Cl 3p": 7, "Br 4p": 6, "the rest": 3}, "shares_of_the_lowest_empty_state_percent": {"Zr 4d": 74, "Cl 3p": 10, "Br 4p": 9, "the rest": 7}}, "structure": {"cell": {"a": 6.107, "b": 11.449, "c": 6.439}, "sites": [["Zr", "4c", 0.242, 0, 0], ["Br", "4d", 0, 0.1685, 0.1715], ["Cl", "2a", 0, 0, 0.6805], ["Cl", "2b", 0.5, 0, 0.3137], ["Cl", "4e", 0.5, 0.1521, 0.8381]], "relaxed_in": "r²SCAN+rVV10", "starting_structure": "a calculated one from the Open Quantum Materials Database"}, "ground_state": {"method": "r²SCAN+rVV10", "program": "our DFT code", "energy_above_hull_meV_per_atom": 12, "magnetic_order": "none"}, "notes_on_the_results": {"notes": ["The remaining notes are on the crystal's structure and ground state.", "In r²SCAN+rVV10, a gap as narrow as this crystal's is often half the real one, or less."]}, "run_times": {"this_property": ["Our DFT code, r²SCAN+rVV10 single point with density of states (8 atoms, 5×5×5 k-mesh, 900-point k-mesh for the density of states): 27 s on 16 vCPUs (AMD EPYC)."]}}